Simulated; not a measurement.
{"property": "adsorption energy", "adsorbate": "Zr(NMe2)4", "adsorbate_name": "tetrakis(dimethylamido)zirconium", "adsorbate_formula": "C8H24N4Zr", "surface": "bare Cu(111)", "series": ["Adsorption of compounds of Zr on bare Cu(111), changing the ligands", "Adsorption of the compounds M(NMe2)4 on bare Cu(111), changing the central atom M", "Adsorption of Zr(NMe2)4 on the close-packed faces of bare metals, changing the metal", "Adsorption of Zr(NMe2)4 on the metals, nitrides and oxides that meet in selective deposition, changing the surface"], "definition": "The energy of the slab with one adsorbate, less those of the relaxed clean slab and the free adsorbate, so that a negative one means binding. It has no zero-point, thermal or spin–orbit term.", "method": "Plane-wave PAW DFT, with a dipole correction and Gaussian smearing of 0.2 eV, extrapolated to none. r²SCAN+rVV10 relaxed the slabs at a cutoff of 570 eV with a shifted 2×2 mesh, and their energies are single points with a shifted 3×3 mesh. rev-vdW-DF2 and vdW-DF2 each relaxed the lowest structure and its references again, with no search of its own (so a looser form may be lower in it) and with the slab scaled to its own lattice, at 510 eV (570 for vdW-DF2). The free adsorbate is in a box, at Γ with 0.01 eV of smearing, relaxed from a conformer that the learned potential OrbMol chose. The DFT code's cutoffs are the middle of a smooth edge, and its single points have its search for lower electronic states. The slab's runs have no spin.", "slab": "The slab was cut from the bulk crystal, with 4 atomic layers. The lowest 2 are held at the bulk's places. Its pattern was then repeated in a wider cell. Its cell has 108 Cu, and one adsorbate on one side, which is 0.67 per nm².", "search": "The learned potential PET-MAD with D3 and another learned potential proposed poses from 240 starts and 48 further moves. DFT took a few steps in 10 trials, and went on to relax 4. The search was for the whole molecule, and didn't look for its reactions, whose products may lie much lower. Starts were put in contact, so a barrier may lie between the gas and a structure here.", "known_errors": "Against 16 measured energies of NH₃ and small organic molecules on Cu, Ag, Au and Pt, r²SCAN+rVV10 failed our check. It missed them by 0.22 eV on average (31% of their mean), always binding too strongly, and changes between like cases by 0.22 eV (42%). The other methods' errors in the energies were 11% in rev-vdW-DF2, 34% in vdW-DF2 and 55% in RPBE (4 cases). None of those adsorbates had Zr. Against the RPA on its own structures, on Cu, Ru, Mo and TiN, r²SCAN+rVV10 bound molecules more strongly by 0.42 eV on average (44%, in 38 cases), and atoms and radicals by 0.45 eV (12%, in 17). rev-vdW-DF2 did so by 21% and 13%. In 70 random cases, two searches that were at least as thorough as this one differed by over 0.05 eV in five (by up to 1.2 eV, or about 50%), and in a sixth only one of them found a minimum with the molecule whole. So a lower structure is missed in a few per cent or more. In 25 cases, 1.3 to 2 times the area moved the energy by 0.02 eV on average (1%), and 0.19 at most. On ten metallic faces two more held layers moved CO's and O's energies by 0.06 eV on average (2%), and by 0.13 at most.", "adsorption_energy_eV": {"r²SCAN+rVV10": -2.12, "rev-vdW-DF2": -1.58, "vdW-DF2": -0.91}, "agreement": "The 3 functionals agree on the sign. They span 1.21 eV, or 57% of r²SCAN+rVV10's value.", "log10_of_the_desorption_rate_per_s": {"about": "Only an estimate, which takes the binding energy for the barrier. Its prefactor of 1e16 per second is assumed, and could be off by two or three powers of ten. Each 0.1 eV of error in the energy is about another, and r²SCAN+rVV10 mostly binds too strongly, so the true rate is probably higher, and may lie outside the range. A reaction may come first.", "150 °C": {"r²SCAN+rVV10": -9, "range_over_the_functionals": [-9, 5]}, "300 °C": {"r²SCAN+rVV10": -3, "range_over_the_functionals": [-3, 8]}}, "in_r²SCAN+rVV10": {"geometry": {"about": "A bond here is a distance within 0.4 Å of the sum of two covalent radii, or 0.3 Å with H.", "binding": "Its Zr is bonded to 1 Cu of the surface; 2 of its N are each bonded to 1 Cu of the surface.", "bonds_to_the_surface": {"adsorbate Zr (which had bonds to 4 N) to surface Cu": {"ang": [3.04], "bond_index_ICOBI": [0.13]}, "adsorbate N (which had bonds to 2 C and 1 Zr) to surface Cu": {"ang": [2.15, 2.15], "bond_index_ICOBI": [0.18, 0.18]}}, "height_of_its_lowest_N_over_the_outermost_Cu_ang": 2.37, "its_most_changed_bonds_free_and_adsorbed_ang": {"Zr–N": [[2.058, 2.158], [2.059, 2.149], [2.058, 2.083], [2.058, 2.048]], "C–N": [[1.443, 1.465], [1.443, 1.463], [1.448, 1.467], [1.448, 1.465]]}, "largest_move_in_the_slab_but_for_H_ang": {"Cu": 0.3}, "shortest_distance_to_its_periodic_images_ang": 6.03}, "parts_of_the_energy_eV": {"straining_the_slab": 0.36, "straining_the_adsorbate": 0.87, "between_its_periodic_images_without_the_slab": -0.01, "joining_the_two_in_those_shapes": -3.34}, "rVV10's_term_within_the_whole_eV": -1.14, "bader_charges_e": {"net_on_the_adsorbate's_atoms": 0.12, "at_its_closest_bonds_before_and_after": {"adsorbate Zr (which had bonds to 4 N)": [2.36, 2.29], "adsorbate N (which had bonds to 2 C and 1 Zr)": [-1.26, -1.2], "surface Cu": [-0.03, -0.11]}}, "dipole_of_the_free_adsorbate_debye": 0.03, "work_function_clean_and_covered_eV": [4.94, 3.66], "d_band_centre_of_the_clean_site_from_the_fermi_level_eV": {"Cu": -2.6}, "other_relaxed_structures": [{"binding": "Its Zr is bonded to 1 Cu of the surface; 2 of its N are each bonded to 1 Cu of the surface.", "closest_bonds": ["adsorbate Zr (which had bonds to 4 N) to surface Cu, 2.84 Å", "adsorbate N (which had bonds to 2 C and 1 Zr) to surface Cu, 2.09 Å"], "energy_from_the_same_zero_eV": -2.06}], "structure": {"about": "In Å, from the slab's nearest atom, with z along the outward normal.", "cell_ang": [[13.081, 0.0, 0.0], [-6.541, 11.329, 0.0], [0.0, 0.0, 30.0]], "adsorbate": ["Zr -0.94 -1.31 2.53", "C 0.68 -1.22 5.23", "N -0.62 -1.28 4.59", "C -1.65 -1.28 5.61", "H 0.76 -0.32 5.86", "H 0.84 -2.08 5.89", "H 1.49 -1.19 4.51", "H -1.55 -2.14 6.28", "H -2.65 -1.31 5.16", "H -1.59 -0.38 6.24", "C 1.51 0.75 2.55", "N 0.14 0.49 2.09", "C -0.70 1.60 2.55", "H 1.91 1.67 2.08", "H 1.53 0.90 3.64", "H 2.18 -0.06 2.29", "H -0.69 1.66 3.65", "H -1.73 1.48 2.21", "H -0.36 2.56 2.14", "C 1.54 -3.08 2.56", "N 0.15 -3.12 2.09", "C -0.41 -4.41 2.52", "H 2.00 -2.11 2.35", "H 2.15 -3.83 2.04", "H 1.59 -3.28 3.63", "H -1.40 -4.57 2.11", "H 0.22 -5.24 2.17", "H -0.45 -4.46 3.62", "C -3.57 -2.60 2.95", "N -2.98 -1.31 2.69", "C -3.96 -0.26 2.84", "H -2.83 -3.40 2.92", "H -4.05 -2.63 3.94", "H -4.34 -2.86 2.20", "H -3.54 0.72 2.62", "H -4.81 -0.41 2.15", "H -4.37 -0.25 3.86"], "nearest_atoms_of_the_slab": ["Cu 0.00 0.00 0.00", "Cu -0.01 -2.65 0.00", "Cu 2.20 -3.87 -0.33", "Cu 2.20 1.22 -0.33", "Cu 0.00 2.50 -0.34", "Cu 0.00 -5.15 -0.34", "Cu -4.39 -0.06 -0.31", "Cu -4.39 -2.60 -0.31", "Cu -2.22 1.20 -0.33", "Cu -2.22 -3.85 -0.32", "Cu 2.19 -1.32 -0.33", "Cu -2.22 -1.33 -0.23", "Cu -2.19 -6.37 -0.31", "Cu -6.55 -1.33 -0.29", "Cu 2.18 3.72 -0.29", "Cu -2.19 3.71 -0.31", "Cu 2.18 -6.38 -0.29", "Cu -4.37 -5.11 -0.29", "Cu 4.36 -0.07 -0.30", "Cu -6.55 1.19 -0.29", "Cu -0.01 -7.64 -0.29", "Cu 4.36 -2.58 -0.30", "Cu -0.01 4.98 -0.29", "Cu 4.36 -5.11 -0.29", "Cu -6.55 -3.84 -0.29", "Cu -4.38 2.45 -0.29", "Cu 4.36 2.46 -0.29"]}}, "as_the_other_functionals_relaxed_it": {"rev-vdW-DF2": {"lattice_longer_by_percent": 1.3, "bond_from_its_Zr_to_Cu_ang": 3.08}, "vdW-DF2": {"lattice_longer_by_percent": 5.4, "binding": "1 of its N is bonded to 1 Cu of the surface.", "bond_from_its_N_to_Cu_ang": 2.22}}, "orbital_levels_from_the_vacuum_eV": {"about": "An empty level within 1.2 eV of the vacuum is left out.", "r²SCAN+rVV10": {"free_adsorbate": {"highest_filled": -4.71}}}, "runs_below": "They are those on the slab with its adsorbate, and any that ran out of memory. The references' had like inputs, and are left out with their warnings. The first steps were stopped after six on purpose, which the DFT code can call a failure.", "run_times": ["run in the DFT code that needed more memory, 2 runs: 66 to 219 s each on 8 vCPUs (AMD EPYC).", "relaxations with a learned potential, and not DFT (145 atoms): 28 s on one shared H100.", "search for poses with the learned potential PET-MAD-S 1.6.0 and D3 (145 atoms): 2,302 s on 16 vCPUs (AMD EPYC).", "r²SCAN+rVV10 first steps from several poses in the DFT code, 3 runs (145 atoms): 1,412 to 2,864 s each on 8 vCPUs (AMD EPYC).", "r²SCAN+rVV10 relaxation, 4 runs (145 atoms): 255 to 2,878 s each on 8 vCPUs (AMD EPYC).", "r²SCAN+rVV10 single point, 3 runs (145 atoms): 528 to 1,020 s each on 16 vCPUs (AMD EPYC).", "rev-vdW-DF2 relaxation (145 atoms): 1,079 s on 8 vCPUs (AMD EPYC).", "rev-vdW-DF2 single point (145 atoms): 102 s on 32 vCPUs (AMD EPYC).", "vdW-DF2 relaxation (145 atoms): 943 s on 16 vCPUs (AMD EPYC).", "vdW-DF2 single point (145 atoms): 119 s on 32 vCPUs (AMD EPYC)."]}